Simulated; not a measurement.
{"material": "amorphous SiO₂/largely crystalline HfO₂ with an oxide layer of 75% Rb and 25% Ge", "family": "dipole layers between amorphous silica and largely crystalline hafnia", "design": {"dopant": "Rb", "codopant": "Ge", "share": 25}, "added_cations_1e14_per_cm2": {"Ge": 1.81, "Rb": 5.44}, "method": "Learned potentials made this structure. NEP89 quenched the two films, and PET-MAD relaxed them, and then, with every mass set to 25 u, melted the middle of the stack at 5000 K, held it at 3200 K for 4.5 ps, cooled it to 1400 K in 9 ps and then to 100 K, and relaxed it. r²SCAN at 500 eV (PAW, Γ point, dipole correction) then relaxed it for up to 12 steps, towards 0.12 eV/Å. Atoms tagged 0 stayed where the potentials put them, and those tagged 2 moved as one body. The undoped stacks' and crystalline oxides' values were calculated beforehand in the DFT code, with the same PAW files. A threshold shift is the vacuum step of a blank, which is the same stack with a layer of HfO₂, less this stack's.", "check_against_measurements": "This method missed its check: for six elements, differences between mean shifts were 0.32 V off, where 0.25 was allowed and predicting no change gives 0.44. That supports a large change's direction, and not its size. The other quantities are unchecked. No measured shift was compared for Ge. No measured shift was compared for Rb.", "limits": "There is no silicon channel, gate metal or fixed charge, and the layer was put at the interface by hand. The potentials have no explicit long-range electrostatics. PET-MAD's energies favour large dipoles more than r²SCAN's do, so it probably exaggerates differences between layers. The slab's free faces can set its gap. The melt's height is fixed by an assumed volume for each oxide, which the added thickness mostly repeats.", "note": "This is one small glass. Its step scatters from glass to glass by 0.6 to 1.2 V, depending on the layer, so only the mean of many is a prediction. A state's shares are as the DFT code divides it among the atoms, and another division would give other shares.", "zero_of_the_shifts": "The blank only adds HfO₂ to HfO₂, which should shift nothing, yet its vacuum step lies 0.26 ± 0.05 V from that of the stack with no layer, for an unknown cause. So the zero of these shifts is unsure by about that much, and those from the blank were mostly more negative than the measured ones.", "threshold_shift_of_all_cells_V": {"mean": -1.638, "standard_error": 0.102, "cells": 123, "mean_from_the_stack_with_no_layer": -1.373}, "r2SCAN": {"vacuum_step_hafnia_less_silica_eV": 2.258, "slab_gap_eV": 1.91, "highest_filled_state_shares": {"O": 0.93, "Si": 0.0, "Hf": 0.04, "Rb": 0.02, "Ge": 0.0}, "lowest_empty_state_shares": {"O": 0.71, "Si": 0.25, "Hf": 0.0, "Rb": 0.04, "Ge": 0.0}, "threshold_shift_V": -4.164, "largest_force_left_eV_per_angstrom": 0.104, "dopants": {"Ge": {"effective_coordination_number": 3.85, "oxygen_bond_angstrom": 1.763, "share_of_its_oxygens_on_Si": 0.38, "share_of_its_oxygens_on_Hf": 0.5}, "Rb": {"effective_coordination_number": 5.5, "oxygen_bond_angstrom": 2.91, "share_of_its_oxygens_on_Si": 0.46, "share_of_its_oxygens_on_Hf": 0.5}}, "Si_O_Si_bridges": 46, "oxygens_on_one_Si": 4, "O_O_bonds": 0}, "structure_from_the_learned_potentials": {"cell_angstrom": [10.5, 10.5, 30.0], "elements": "O O O O O Si O Si O O O O Si O Si O Si O Si O O O O Si O Si Si Si O Si O O O Si O Si Si O Si Si O O Si O O Si O Si O O O O O O O Si Si O O O O Si O O O O O O Si O O Si O Hf O O O O Hf Hf O O Hf O O Hf O O Hf O Hf O O O O O Hf O Hf O O O O O O O Hf O O O Hf Hf Hf O O Hf O Hf Hf O O O Hf Hf Hf O O O O O O Hf Hf Hf O O Hf O O O O O O Hf Rb O Rb Rb Rb O O O O Ge Ge Rb Rb O O", "tags": "000101110101011001100000000101101110000000101101110011000101111110111101122221211211221121212222121122221221211221121212221111222112111211111212111111111111111", "positions_angstrom": [[1.98, 3.914, 8.229], [7.871, 2.614, 8.347], [5.545, 5.747, 6.851], [4.939, 7.849, 10.504], [4.013, 0.08, 6.271], [1.806, 1.513, 12.199], [3.197, 4.632, 10.656], [0.916, 4.235, 13.347], [9.98, 6.447, 5.469], [6.125, 0.843, 12.022], [4.756, 4.007, 8.619], [8.378, 1.152, 10.382], [0.583, 4.335, 8.959], [7.02, 9.441, 10.39], [3.551, 8.184, 11.282], [0.914, 9.46, 9.209], [7.845, 2.907, 6.732], [2.402, 7.149, 10.795], [2.094, 10.457, 9.778], [8.814, 4.104, 6.211], [8.344, 1.584, 5.897], [6.611, 7.559, 8.528], [1.002, 4.284, 5.815], [5.262, 9.753, 6.887], [1.362, 9.98, 6.695], [8.335, 0.04, 6.419], [10.143, 5.045, 6.31], [9.612, 0.741, 13.393], [5.351, 8.254, 6.264], [5.758, 4.598, 12.802], [0.681, 0.634, 12.974], [2.798, 0.661, 8.523], [9.881, 4.668, 12.839], [7.48, 0.198, 11.357], [0.982, 3.918, 14.854], [9.176, 7.733, 6.108], [5.084, 4.227, 7.049], [10.095, 8.07, 7.404], [2.203, 3.553, 6.641], [0.196, 9.522, 7.76], [6.27, 3.27, 6.481], [4.989, 9.603, 8.474], [4.815, 1.842, 12.128], [9.394, 0.018, 7.674], [8.957, 2.242, 13.161], [4.592, 3.984, 10.215], [2.123, 1.965, 6.336], [2.062, 5.622, 11.175], [8.578, 10.272, 12.514], [5.679, 4.776, 11.157], [6.756, 10.362, 6.758], [8.835, 9.25, 5.49], [0.734, 5.214, 10.3], [3.377, 1.214, 12.599], [10.26, 2.956, 9.132], [2.582, 0.539, 6.923], [6.294, 7.138, 6.981], [3.086, 9.622, 10.718], [7.734, 7.048, 6.3], [5.025, 5.74, 13.672], [8.432, 3.642, 10.874], [8.642, 3.706, 12.5], [7.357, 4.466, 13.145], [1.754, 5.541, 12.754], [1.518, 1.16, 10.648], [10.331, 5.324, 7.912], [4.622, 2.414, 10.618], [1.433, 3.058, 12.336], [8.762, 2.564, 9.688], [5.139, 3.105, 13.107], [3.7, 4.014, 6.233], [5.873, 8.676, 9.498], [8.852, 2.24, 20.843], [1.79, 7.32, 23.003], [5.287, 0.637, 24.531], [0.039, 0.951, 22.704], [5.286, 3.444, 24.469], [1.762, 2.404, 20.818], [8.79, 2.07, 22.998], [5.058, 1.038, 19.114], [0.404, 0.015, 19.775], [1.787, 0.638, 24.526], [3.623, 3.88, 20.305], [5.569, 9.714, 19.817], [5.291, 8.698, 24.477], [5.29, 7.321, 23.007], [10.485, 2.384, 18.785], [3.194, 0.096, 19.863], [3.54, 9.986, 24.102], [1.744, 4.97, 20.856], [0.041, 9.988, 24.1], [8.467, 9.798, 20.125], [3.539, 0.952, 22.71], [8.79, 5.885, 24.528], [5.285, 5.884, 24.53], [7.043, 8.729, 22.525], [1.781, 1.354, 19.081], [0.039, 6.204, 22.708], [8.969, 0.988, 19.216], [8.786, 4.793, 20.546], [1.788, 5.884, 24.524], [3.539, 6.204, 22.708], [1.786, 3.445, 24.463], [7.039, 6.205, 22.715], [7.033, 1.685, 18.851], [3.533, 3.474, 22.513], [0.037, 4.734, 24.093], [5.21, 7.471, 20.9], [0.039, 8.725, 22.522], [0.03, 7.547, 18.858], [10.5, 3.772, 20.402], [3.535, 4.734, 24.094], [5.288, 2.07, 23.001], [8.79, 7.45, 20.955], [9.091, 6.094, 16.608], [7.041, 9.987, 24.106], [3.546, 2.462, 18.763], [1.788, 2.069, 22.995], [7.013, 8.326, 20.329], [1.792, 8.696, 24.472], [8.788, 3.446, 24.467], [0.034, 3.475, 22.51], [8.84, 6.025, 18.47], [1.691, 6.272, 19.358], [10.305, 8.731, 20.407], [7.582, 4.395, 18.384], [7.037, 3.478, 22.515], [7.039, 0.955, 22.717], [8.791, 8.697, 24.48], [7.314, 7.405, 18.642], [1.825, 7.799, 20.838], [7.037, 4.735, 24.099], [7.121, 3.636, 20.179], [3.713, 8.748, 20.36], [5.432, 4.666, 20.264], [8.794, 0.638, 24.528], [3.072, 9.229, 16.845], [5.222, 2.17, 20.825], [3.21, 5.211, 18.762], [3.042, 8.076, 18.478], [1.113, 8.872, 15.923], [3.548, 8.728, 22.521], [0.24, 5.015, 18.745], [8.79, 7.324, 23.008], [9.081, 7.1, 10.07], [1.668, 0.502, 17.103], [6.966, 9.374, 16.53], [1.437, 6.108, 16.143], [8.986, 7.231, 14.235], [4.473, 0.003, 17.32], [3.742, 8.149, 12.859], [9.639, 0.304, 14.937], [4.0, 7.914, 15.578], [4.904, 7.551, 14.077], [0.184, 10.276, 16.367], [9.193, 3.302, 16.29], [5.409, 5.721, 17.369], [6.463, 8.169, 14.078], [9.352, 0.029, 17.432]]}, "structure_after_r2SCAN": {"cell_angstrom": [10.5, 10.5, 30.0], "elements": "O O O O O Si O Si O O O O Si O Si O Si O Si O O O O Si O Si Si Si O Si O O O Si O Si Si O Si Si O O Si O O Si O Si O O O O O O O Si Si O O O O Si O O O O O O Si O O Si O Hf O O O O Hf Hf O O Hf O O Hf O O Hf O Hf O O O O O Hf O Hf O O O O O O O Hf O O O Hf Hf Hf O O Hf O Hf Hf O O O Hf Hf Hf O O O O O O Hf Hf Hf O O Hf O O O O O O Hf Rb O Rb Rb Rb O O O O Ge Ge Rb Rb O O", "tags": "000101110101011001100000000101101110000000101101110011000101111110111101122221211211221121212222121122221221211221121212221111222112111211111212111111111111111", "positions_angstrom": [[1.98, 3.914, 8.229], [7.871, 2.614, 8.347], [5.545, 5.747, 6.851], [4.927, 7.821, 10.482], [4.013, 0.08, 6.271], [1.769, 1.483, 12.203], [3.188, 4.62, 10.644], [0.873, 4.181, 13.332], [9.98, 6.447, 5.469], [6.094, 0.801, 11.958], [4.756, 4.007, 8.619], [8.373, 1.126, 10.344], [0.583, 4.335, 8.959], [7.024, 9.418, 10.359], [3.548, 8.157, 11.287], [0.914, 9.46, 9.209], [7.845, 2.907, 6.732], [2.396, 7.123, 10.803], [2.101, 10.443, 9.782], [8.814, 4.104, 6.211], [8.344, 1.584, 5.897], [6.611, 7.559, 8.528], [1.002, 4.284, 5.815], [5.262, 9.753, 6.887], [1.362, 9.98, 6.695], [8.335, 0.04, 6.419], [10.143, 5.045, 6.31], [9.568, 0.683, 13.39], [5.351, 8.254, 6.264], [5.725, 4.526, 12.788], [0.635, 0.6, 12.947], [2.798, 0.661, 8.523], [9.852, 4.643, 12.802], [7.471, 0.177, 11.33], [0.892, 3.769, 14.81], [9.176, 7.733, 6.108], [5.084, 4.227, 7.049], [10.095, 8.07, 7.404], [2.203, 3.553, 6.641], [0.196, 9.522, 7.76], [6.27, 3.27, 6.481], [4.989, 9.603, 8.474], [4.774, 1.782, 12.1], [9.394, 0.018, 7.674], [8.919, 2.186, 13.119], [4.57, 3.942, 10.213], [2.123, 1.965, 6.336], [2.056, 5.598, 11.193], [8.56, 10.224, 12.462], [5.683, 4.697, 11.134], [6.756, 10.362, 6.758], [8.835, 9.25, 5.49], [0.733, 5.21, 10.294], [3.339, 1.162, 12.585], [10.26, 2.956, 9.132], [2.582, 0.539, 6.923], [6.294, 7.138, 6.981], [3.096, 9.592, 10.693], [7.734, 7.048, 6.3], [4.928, 5.648, 13.593], [8.417, 3.62, 10.869], [8.616, 3.664, 12.508], [7.32, 4.401, 13.138], [1.729, 5.49, 12.76], [1.512, 1.138, 10.64], [10.331, 5.324, 7.912], [4.558, 2.366, 10.592], [1.402, 3.033, 12.284], [8.762, 2.552, 9.693], [5.112, 3.03, 13.074], [3.7, 4.014, 6.233], [5.863, 8.661, 9.498], [8.53, 1.847, 20.829], [1.467, 6.936, 23.005], [4.965, 0.253, 24.533], [-0.283, 0.566, 22.706], [4.964, 3.06, 24.471], [1.446, 2.026, 20.827], [8.468, 1.686, 23.0], [4.753, 0.671, 19.13], [0.084, -0.371, 19.743], [1.465, 0.253, 24.528], [3.306, 3.496, 20.335], [5.261, 9.331, 19.791], [4.968, 8.313, 24.479], [4.968, 6.937, 23.009], [10.186, 2.011, 18.786], [2.896, -0.28, 19.861], [3.218, 9.602, 24.104], [1.412, 4.583, 20.898], [-0.281, 9.604, 24.102], [8.156, 9.406, 20.068], [3.216, 0.567, 22.713], [8.467, 5.501, 24.53], [4.962, 5.499, 24.532], [6.721, 8.345, 22.528], [1.477, 0.984, 19.124], [-0.283, 5.819, 22.71], [8.665, 0.612, 19.211], [8.453, 4.407, 20.556], [1.465, 5.5, 24.526], [3.216, 5.82, 22.71], [1.463, 3.06, 24.465], [6.716, 5.821, 22.717], [6.726, 1.28, 18.831], [3.21, 3.09, 22.515], [-0.286, 4.349, 24.095], [4.887, 7.098, 20.894], [-0.284, 8.34, 22.524], [-0.275, 7.177, 18.855], [10.166, 3.383, 20.424], [3.213, 4.35, 24.096], [4.966, 1.686, 23.004], [8.475, 7.065, 20.936], [8.786, 5.72, 16.658], [6.718, 9.603, 24.108], [3.234, 2.094, 18.782], [1.466, 1.685, 22.997], [6.692, 7.953, 20.356], [1.47, 8.311, 24.474], [8.466, 3.062, 24.469], [-0.288, 3.091, 22.512], [8.503, 5.648, 18.536], [1.356, 5.876, 19.418], [9.989, 8.353, 20.412], [7.261, 4.009, 18.392], [6.715, 3.094, 22.518], [6.717, 0.571, 22.719], [8.468, 8.312, 24.482], [6.973, 7.017, 18.662], [1.514, 7.436, 20.83], [6.715, 4.351, 24.101], [6.792, 3.237, 20.193], [3.404, 8.372, 20.375], [5.111, 4.281, 20.262], [8.472, 0.254, 24.53], [2.808, 8.918, 16.861], [4.924, 1.796, 20.819], [2.868, 4.84, 18.792], [2.765, 7.738, 18.444], [0.82, 8.573, 15.845], [3.226, 8.344, 22.523], [-0.093, 4.634, 18.774], [8.468, 6.939, 23.01], [9.02, 7.04, 10.459], [1.427, 0.168, 17.109], [6.658, 9.011, 16.732], [1.168, 5.821, 16.33], [8.884, 7.149, 14.541], [4.193, -0.326, 17.295], [3.741, 8.135, 12.85], [9.561, 0.228, 14.908], [3.813, 7.651, 15.551], [4.806, 7.425, 14.115], [-0.05, 9.99, 16.369], [9.036, 3.005, 16.358], [5.073, 5.348, 17.464], [6.37, 8.034, 14.107], [9.061, -0.294, 17.358]]}, "run_times": ["melt and quench of 2 cells with the learned potential PET-MAD, 64 runs (159 atoms): 2,054 to 6,371 s each on 4 vCPUs (AMD EPYC, Intel Xeon).", "r²SCAN relaxation, 125 runs (159 atoms): 105 to 773 s each on 16 vCPUs (AMD EPYC, Intel Xeon).", "HSE06 single point, 4 runs (159 atoms): 440 to 1,208 s each on 16 vCPUs (AMD EPYC, Intel Xeon)."]}